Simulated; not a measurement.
{"formula": "Zr3MnFe8", "space_group": "R3m", "property": "electric field gradients and quadrupole couplings", "method": {"name": "r²SCAN", "program": "dft", "known_error": "In our tests on 74 crystals, none a known magnet or with a U, 83 quadrupole couplings lay typically 10% from the measured ones, but small ones can be far off, and in four salts with nearly degenerate d orbitals Fe's Mössbauer splittings were mostly 1.6 to 3 times too large."}, "notes": ["The gradients are for atoms at rest. Vzz is the tensor's principal value of largest size. A coupling is the size of eQVzz/h, for the isotope's tabulated quadrupole moment Q (Stone, IAEA, INDC(NDS)-0833, 2021). A site's number counts its element's sites in the structure's order.", "The gradients are those of the magnetic state, whose order, uneven filling of the orbitals or slight distortion can give a site a gradient or an asymmetry that the structure's symmetry forbids. Where it makes a site's atoms differ, the largest is given. An NQR line leaves out the hyperfine field of that order, which would split it.", "The remaining notes are on the crystal's structure and ground state.", "r²SCAN can give a metal moments that are too large, or that the real one lacks, and can choose the wrong order."], "caution": "Some of these results are doubtful; see the notes after them.", "values": {"sites": {"Zr1": {"Vzz_1e21_V_per_m2": 0.8, "asymmetry": 0.0, "isotope": "91Zr", "quadrupole_coupling_size_MHz": 3.39, "highest_NQR_line_MHz": 1.02}, "Zr2": {"Vzz_1e21_V_per_m2": -0.14, "asymmetry": 0.0, "isotope": "91Zr", "quadrupole_coupling_size_MHz": 0.593, "highest_NQR_line_MHz": 0.178}, "Zr3": {"Vzz_1e21_V_per_m2": 0.24, "asymmetry": 0.0, "isotope": "91Zr", "quadrupole_coupling_size_MHz": 1.02, "highest_NQR_line_MHz": 0.305}, "Mn": {"Vzz_1e21_V_per_m2": 0.02}, "Fe1": {"Vzz_1e21_V_per_m2": -5.5, "asymmetry": 0.0}, "Fe2": {"Vzz_1e21_V_per_m2": -5.9, "asymmetry": 0.0}, "Fe3": {"Vzz_1e21_V_per_m2": -6.27, "asymmetry": 0.12}, "Fe4": {"Vzz_1e21_V_per_m2": -5.32, "asymmetry": 0.06}}}, "structure": {"cell": {"a": 4.955, "c": 24.301}, "sites": [["Zr", "3a", 0, 0, 0], ["Zr", "3a", 0, 0, 0.1284], ["Zr", "3a", 0, 0, 0.5081], ["Mn", "3a", 0, 0, 0.6291], ["Fe", "3a", 0, 0, 0.3156], ["Fe", "3a", 0, 0, 0.8159], ["Fe", "9b", 0.1675, 0.8325, 0.3983], ["Fe", "9b", 0.1672, 0.8328, 0.9]], "relaxed_in": "r²SCAN", "starting_structure": "a calculated one, made by putting other elements into a structure from the Materials Project or the Crystallography Open Database and relaxing it with the learned potential PET-OMat"}, "ground_state": {"method": "r²SCAN", "program": "dft", "energy_above_hull_meV_per_atom": 0, "magnetic_order": "ferrimagnetic"}, "notes_on_the_results": {"notes": ["At Mn, a coarser mesh of k-points changes the gradient by 24%.", "By Löwdin's projections, Mn's d orbitals hold 5.63 electrons, and dxy + dx²−y² − (dxz + dyz)/2 − dz² is 0.00, with z along the axis of Vzz. These counts move charge from anions to cations, so they compare only between sites with like neighbours, and to about 0.03 electron. A positive imbalance makes Vzz more positive, but uneven p orbitals, which aren't counted, often outweigh it.", "At Zr1, Zr2, Zr3, Fe1, Fe2, Fe3 and Fe4, a coarser mesh of k-points may change the gradient by up to a quarter, or by 0.04 × 10²¹ V/m² where it is small.", "At Mn the asymmetry comes out as 0.00, with Vzz along c (towards a neighbouring Zr), and 55Mn's coupling and highest NQR line as 0.19 and 0.057 MHz. Only Vzz is given as a value, and it shows only that the gradient is near zero, since in a metal so small a one may be mostly the k-mesh's noise."]}, "run_times": {"this_property": ["r²SCAN single point with electric field gradients, 2 runs (12 atoms, spin-polarised): 39 s (500 k-points) and 81 s (1,323 k-points) on 16 vCPUs (AMD EPYC).", "r²SCAN single point (12 atoms, 500 k-points, spin-polarised): 56 s on 16 vCPUs (AMD EPYC).", "Together these used 47 vCPU-minutes."]}}